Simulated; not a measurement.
{"formula": "Sc2AuAs", "space_group": "Cmcm", "property": "Bader charges", "method": {"name": "r²SCAN, with Bader's analysis of the density", "program": "our DFT code", "known_error": "In our tests on over 100 crystals, our DFT code's and VASP's mean charges of an element differed by 0.01 e in the median, and by about 0.3 e at most, in perchlorates, where our DFT code's match a calculation with all the electrons."}, "notes": ["A Bader charge is not an oxidation state: in a salt it's usually smaller, and in an alloy it also counts how the atoms share the space.", "Our own script averages the atoms' charges, and gives any maximum of the density on a bond between two like atoms of a non-metal or metalloid to those atoms.", "Electrons between the atoms, as in an electride, count as an atom's unless the density has a maximum there.", "The values leave out spin–orbit coupling."], "structure": {"cell": {"a": 3.773, "b": 22.096, "c": 3.957}, "sites": [["Sc", "4c", 0, 0.071, 0.25], ["Sc", "4c", 0, 0.3135, 0.25], ["Au", "4c", 0, 0.4531, 0.25], ["As", "4c", 0, 0.1902, 0.25]], "relaxed_in": "r²SCAN", "starting_structure": "a calculated one from the Alexandria database"}, "values": {"mean_charges_e": {"Sc": 1.66, "Au": -1.59, "As": -1.74}, "mean_basin_volumes_Å3": {"Sc": 11.3, "Au": 29.7, "As": 30.1}}, "ground_state": {"method": "r²SCAN", "program": "our DFT code", "energy_above_hull_meV_per_atom": 63, "magnetic_order": "none"}, "run_times": {"this_property": ["Our DFT code, r²SCAN single point with Bader charges (8 atoms, 640 k-points): 35 s on 4 vCPUs (AMD EPYC)."]}}